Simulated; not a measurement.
{"formula": "SnPO3F", "space_group": "P2_1/c", "property": "point defect", "of": {"defect": "Sb on Sn's site"}, "method": {"name": "r²SCAN+rVV10 supercell at one k-point, searched from several starting structures in PBEsol, relaxed in VASP, given its energies by single points in our DFT code, corrected for its size, and set against HSE06's band edges", "program": "VASP 6.6.1 for the supercells' structures, with our DFT code for their energies, our DFT code for the band edges and the permittivity, and pydefect 0.10.1 for the correction", "known_error": "Twenty donors' levels were 0.15 eV from measured ones on average, but the seven deeper than 0.1 eV were 0.4 off and the worst 1.4; formation energies were 0.5 eV off for Schottky and Frenkel pairs, nearly all in halides, and a like calculation of neutral oxygen vacancies was 0.8 eV off. All those tests but the oxygen vacancies' had VASP's energies for the supercells, and not our DFT code's. The cells weren't relaxed again in our DFT code, which would usually change the energies only slightly. A capture's relaxation and emission peak are more sensitive to that."}, "notes": ["Charges from +1 to −1 were calculated, in a supercell of 96 atoms whose images lie 10.3 Å apart. There, at one mean-value k-point, away from Γ, VASP relaxed twelve defect structures with PBEsol, and then, with r²SCAN+rVV10, the best at each charge that the defect held. A relaxation stops, often at its first step in the second functional, once it is predicted to gain under 4 meV more in the first or 8 meV in the second, and that gain is counted. One that runs out of steps may have up to 50 meV left. The size correction (after Kumagai and Oba) uses a static permittivity of 7.8 to 8.9 by axis.", "The remaining notes are on the crystal's structure and ground state.", "The gap in r²SCAN+rVV10 is typically 20 to 30% too narrow, by our tests."], "values": {"host_band_gap_eV": 4.45, "stable_charges": [1, 0, -1], "further_charges_may_be_stable": true, "transition_levels": [{"charges": "+1/0", "above_valence_band_eV": 2.98, "below_conduction_band_eV": 1.47}, {"charges": "0/-1", "above_valence_band_eV": 3.12, "below_conduction_band_eV": 1.33}], "formation_energy_with_fermi_level_at_valence_band_top_eV": {"+1": -1.15, "0": 1.84, "-1": 4.96}, "formation_energy_with_fermi_level_in_mid_gap_eV": 1.08, "growth_for_these_energies": {"favours_the_defect": "most", "chemical_potentials_from_elements_at_0_K_eV": {"Sb": 0.0, "Sn": -0.49}, "in_equilibrium_with": ["elemental Sb", "solid SnP₂O₆F₂ from OQMD"]}, "unpaired_electrons": {"+1": 0, "0": 1, "-1": 0}, "capture_of_a_carrier": {"charge_before": 0, "captures": "hole", "zero_phonon_line_eV": 2.99, "relaxation_energy_eV": 2.05, "mean_phonon_energy_meV": 44, "huang_rhys_factor": 46.7, "classical_barrier_to_nonradiative_capture_eV": 0.11, "emission_peak_if_radiative_eV": 0.94, "emission_width_at_300_K_eV": 0.85}}, "structure": {"cell": {"a": 4.623, "b": 12.443, "c": 6.099, "beta": 98.1}, "sites": [["Sn", "4e", 0.0289, 0.1249, 0.2655], ["P", "4e", 0.4029, 0.6483, 0.8419], ["O", "4e", 0.2132, 0.7302, 0.7071], ["O", "4e", 0.2401, 0.5752, 0.9829], ["O", "4e", 0.3138, 0.1948, 0.5387], ["F", "4e", 0.4998, 0.5718, 0.6614]], "relaxed_in": "r²SCAN+rVV10", "starting_structure": "a calculated one from the Materials Project"}, "ground_state": {"method": "r²SCAN+rVV10", "program": "our DFT code", "energy_above_hull_meV_per_atom": 0, "magnetic_order": "none"}, "notes_on_the_results": {"notes": ["Aligned by the mean electrostatic potential, HSE06's valence-band top lies 0.41 eV below r²SCAN+rVV10's, and its conduction-band bottom 0.37 eV above r²SCAN+rVV10's, whose gap is 3.67 eV with the supercell's settings. These values leave out spin–orbit coupling, which narrows the ground state's gap by 0.02 eV. Unless it is said below, a deep level stays put while those edges move, so its depth changes by that edge's shift.", "The formation energies and levels are from single points in our DFT code with r²SCAN+rVV10, at the same k-point, on the structures that VASP relaxed: the perfect cell's and the defect's at charges of +1, 0 and −1. The elements' energies are our DFT code's too, as the chemical potentials are. The structures, the spins, the orbitals that decide which states count and the relaxation that follows a capture are VASP's. So are r²SCAN's own gap and band edges above, and the energy by which the perfect crystal traps a carrier, which therefore compares only roughly with the energies here.", "At a charge of +1, it has 3 O at 2.01 to 2.03 Å, where Sn had 3 O at 2.14 to 2.20 Å. At a charge of 0, with one unpaired electron and 76% of the atoms' spin on one Sb, it has 2 O at 2.07 Å, where Sn had 3 O at 2.14 to 2.20 Å (of which 1 O is now 2.68 Å away). At a charge of −1, it has 2 O at 2.10 Å, where Sn had 3 O at 2.14 to 2.20 Å (of which 1 O is now 3.48 Å away), and lies 1.1 Å off the site.", "At a charge of 0 the defect can capture a hole from the valence-band top, which frees 2.99 eV. The atoms then move, by 6.8 amu^½ Å in mass-weighted distance, and give 2.05 eV to phonons, so the emission peaks at 0.94 eV. Of that relaxation, 0.37 eV is the correction for the cell's size, mostly for the ions' polarisation beyond it. The motion and its forces are only those within the cell. By the forces that set off that motion, the phonons' mean energy is 44 meV, and so the Huang–Rhys factor is 47. That makes the band 0.71 eV wide at half its height in the cold, and 0.85 eV at 300 K. The two states' parabolas cross 0.11 eV up, which is the classical barrier to capture without light. Any error in HSE06's gap passes into these energies. Stiff modes rule the phonons' mean energy, so the Huang–Rhys factor is a lower bound. The hole is taken from its band's edge, though by this method it first traps itself in this crystal, by 0.72 eV, which would lower the zero-phonon line by as much. In our tests in GaN, this method's emission peaks were 0.15 to 0.9 eV too low.", "F₂ and O₂ are taken as no richer than at 1000 K and 1 bar, and all else is at 0 K. With the Fermi level less than 1.15 eV above the valence-band top its energy is below zero, so it would form until it had pushed the Fermi level back.", "The charge 0 is stable by only 0.07 eV, which is within this method's error, so it may not be stable at all. No charge more positive than +1 was calculated, so this Sb was never pentavalent, and a level may be missing low in the gap. Only the nearest neighbours are listed, so longer bonds may be left out. HSE06 often makes so wide a gap too narrow, by a few tenths of an eV or, in the widest, by over 2 eV, so levels may lie further from one edge or both than is given, and one just inside the true gap may be missed. The edges' error also passes into the formation energies of charged states, and of those with a shallow or localised carrier."]}, "run_times": {"this_property": ["Our DFT code, r²SCAN single point (24 atoms, 24 k-points): 14 s on 4 vCPUs (AMD EPYC).", "Our DFT code, r²SCAN single point (24 atoms, 112 k-points): 11 s on 16 vCPUs (AMD EPYC).", "Our DFT code, r²SCAN single point with band energies, 3 runs (24 atoms): from 7 s (24 k-points, bands at 24 k-points) to 13 s (56 k-points, bands at 4 k-points) on 16 vCPUs (AMD EPYC), summing to 33 s.", "Our DFT code, HSE06 single point with band energies (24 atoms, 18 k-points, bands at 1 k-point): 2.1 min on 16 vCPUs (AMD EPYC).", "Our DFT code, r²SCAN DFPT Γ-point phonons, permittivity and Born charges with their ground state (24 atoms, 24 k-points, further k-points of its own for the field's response): 65 s on 16 vCPUs (AMD EPYC).", "pydefect, finite-size charge corrections, 13 runs: 2 to 4 s each on 4 vCPUs (AMD EPYC), summing to 36 s.", "Our DFT code, r²SCAN+rVV10 single point, 4 runs (96 atoms, 1 k-point): from 26 s to 75 s (spin-polarised) on 4 vCPUs (Intel Xeon), summing to 3.0 min.", "Our DFT code, r²SCAN+rVV10 single point with band energies (24 atoms, 56 k-points, bands at 4 k-points): 18 s on 4 vCPUs (Intel Xeon).", "Its runs, timed or not, include those on the perfect crystal, and any on an element, but not those behind its hull of competing phases."]}}